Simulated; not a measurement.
{"formula": "CuMgFeF6", "space_group": "P4_2nm", "property": "Bader charges", "method": {"name": "r²SCAN+U (U = 2.5 eV on Fe), with Bader's analysis of the density", "program": "our DFT code", "known_error": "In our tests on over 100 crystals, our DFT code's and VASP's mean charges of an element differed by 0.01 e in the median, and by about 0.3 e at most, in perchlorates, where our DFT code's match a calculation with all the electrons."}, "notes": ["A Bader charge is not an oxidation state: in a salt it's usually smaller, and in an alloy it also counts how the atoms share the space.", "Our own script averages the atoms' charges, and gives any maximum of the density on a bond between two like atoms of a non-metal or metalloid to those atoms.", "The remaining notes are on the crystal's structure and ground state.", "r²SCAN+U can choose the wrong magnetic order, or give one to a crystal that really has none."], "caution": "The crystal's structure or ground state is in some doubt; see the notes after the results.", "structure": {"cell": {"a": 4.622, "c": 9.605}, "sites": [["Cu", "2a", 0, 0, 0], ["Mg", "2a", 0, 0, 0.3345], ["Fe", "2a", 0, 0, 0.6681], ["F", "4c", 0.202, 0.202, 0.4963], ["F", "4c", 0.1976, 0.1976, 0.1752], ["F", "4c", 0.2028, 0.2028, 0.8326]], "relaxed_in": "r²SCAN+U (U = 2.5 eV on Fe)", "starting_structure": "a calculated one from the Alexandria database"}, "values": {"mean_charges_e": {"Cu": 1.36, "Mg": 1.8, "Fe": 1.71, "F": -0.81}, "mean_basin_volumes_Å3": {"Cu": 9.3, "Mg": 4.5, "Fe": 9.2, "F": 13.3}}, "ground_state": {"method": "r²SCAN+U", "program": "our DFT code", "energy_above_hull_meV_per_atom": 32, "magnetic_order": "antiferromagnetic"}, "notes_on_the_results": {"notes": ["The remaining notes are on the crystal's structure and ground state.", "The crystal has moments on Cu, which has no U, and in our tests on such compounds so narrow a gap in r²SCAN+U was typically a seventh of HSE06's."]}, "run_times": {"this_property": ["Our DFT code, r²SCAN+U single point with Bader charges (36 atoms, 100 k-points, spin-polarised): 52 s on 16 vCPUs (AMD EPYC)."]}}